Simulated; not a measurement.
{"formula": "HfTi3", "space_group": "P6_3/mmc", "property": "plasma frequency and Fermi velocity", "method": {"name": "r²SCAN", "program": "The DFT code and BoltzTraP2 26.3.1", "known_error": "In our tests on 28 metals, its plasma frequencies missed the measured ones by 13% in the median and were mostly too high, most of all in the magnets Fe and FeSn, at 1.7 and 2.6 times the measured."}, "notes": ["BoltzTraP2 interpolated the bands from 128 irreducible k-points. The sums over the Fermi surface are at 300 K, without spin–orbit coupling. The plasma frequency is Drude's, unscreened. All electrons are taken to have one mean free path λ, which isn't calculated. Correlations that make electrons heavier are left out."], "structure": {"cell": {"a": 6.027, "c": 4.727}, "sites": [["Hf", "2c", "1/3", "2/3", 0.25], ["Ti", "6h", 0.8386, 0.6772, 0.25]], "relaxed_in": "r²SCAN", "starting_structure": "a calculated one from the Materials Project"}, "values": {"plasma_frequency_eV": 3.6, "rms_fermi_velocity_1e5_m_per_s": 3.3, "resistivity_times_mean_free_path_1e-16_ohm_m2": 13.3}, "ground_state": {"method": "r²SCAN", "program": "dft", "energy_above_hull_meV_per_atom": 44, "magnetic_order": "none"}, "notes_on_the_results": {"notes": ["On their own k-mesh, these sums have 0.85 states per eV and atom at the Fermi level.", "The resistivity times λ is 14.1 × 10⁻¹⁶ Ω m² in the ab plane and 12.1 along c, with a harmonic mean of 13.3."]}, "run_times": {"this_property": ["r²SCAN single point with band energies, 3 runs (8 atoms, 441 k-points): from 11 s (bands at 128 k-points) to 30 s (bands at 320 k-points) on 4 vCPUs (Intel Xeon 6975P-C), summing to 53 s.", "BoltzTraP2, band interpolation and Boltzmann transport, 2 runs (8 atoms, 10 bands): 4 s (60 irreducible k-points) and 6 s (128 irreducible k-points) on 4 vCPUs (Intel Xeon).", "Together these used 4.2 vCPU-minutes."]}}